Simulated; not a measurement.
{"material": "amorphous SiO₂/largely crystalline HfO₂ with an oxide layer of 50% Mg and 50% Sc, at 10.9×10¹⁴ cations/cm²", "family": "thinner and thicker dipole layers between amorphous silica and largely crystalline hafnia", "design": {"dopant": "Sc", "codopant": "Mg", "share": 50, "cations": 12}, "added_cations_1e14_per_cm2": {"Mg": 5.44, "Sc": 5.44}, "method": "Learned potentials made this structure. NEP89 quenched the two films, and PET-MAD relaxed them, and then, with every mass set to 25 u, melted the middle of the stack at 5000 K, held it at 3200 K for 4.5 ps, cooled it to 1400 K in 9 ps and then to 100 K, and relaxed it. r²SCAN at 500 eV (PAW, Γ point, dipole correction) then relaxed it for up to 12 steps, towards 0.12 eV/Å. Atoms tagged 0 stayed where the potentials put them, and those tagged 2 moved as one body. The undoped stacks' and crystalline oxides' values were calculated beforehand in the DFT code, with the same PAW files. A threshold shift is the vacuum step of a blank, which is the same stack with a layer of HfO₂, less this stack's. The blank's layer has as many cations as this one. What HSE06 adds to the blank is taken from a blank with eight. No cell was tested for whether bonds still join the silica to the hafnia.", "check_against_measurements": "At this dose the method failed its check. With La, Al and Y, mean shifts from the blank were 0.37 V off, where predicting no shift gives 0.29, though the three came out in the measured order. From the stack with no layer, which wasn't the check's zero, they were 0.20 V off. The measured values were interpolated or scaled from other doses, and the other elements and quantities are unchecked at this one. Measured with Mg alone, in other stacks: −0.2 V (Ritzenthaler et al., ICICDT 2015) and −0.5 V (Sato et al., VLSI Symposium 2008), both at unknown doses. Measured with Sc alone, in other stacks: −0.05 V for a whole film of its oxide, with fixed charge taken out (Adachi et al., ECS Transactions 11(4), 157, 2007).", "limits": "There is no silicon channel, gate metal or fixed charge, and the layer was put at the interface by hand. The potentials have no explicit long-range electrostatics. PET-MAD's energies favour large dipoles more than r²SCAN's do, so it probably exaggerates differences between layers. The slab's free faces can set its gap. The melt's height is fixed by an assumed volume for each oxide, which the added thickness mostly repeats.", "note": "This is one small glass. Its step scatters from glass to glass by 0.6 to 1.2 V, depending on the layer, so only the mean of many is a prediction. A state's shares are as the DFT code divides it among the atoms, and another division would give other shares.", "zero_of_the_shifts": "The blank only adds HfO₂ to HfO₂, which should shift nothing, yet its vacuum step lies 0.41 ± 0.05 V from that of the stack with no layer, for an unknown cause. So the zero of these shifts is unsure by about that much, and those from the blank were mostly more negative than the measured ones.", "threshold_shift_of_all_cells_V": {"mean": -0.558, "standard_error": 0.078, "cells": 127, "mean_from_the_stack_with_no_layer": -0.146}, "r2SCAN": {"vacuum_step_hafnia_less_silica_eV": -3.052, "slab_gap_eV": 2.435, "highest_filled_state_shares": {"Si": 0.05, "O": 0.94, "Hf": 0.0, "Mg": 0.01, "Sc": 0.0}, "lowest_empty_state_shares": {"Si": 0.0, "O": 0.4, "Hf": 0.6, "Mg": 0.0, "Sc": 0.0}, "threshold_shift_V": 1.365, "largest_force_left_eV_per_angstrom": 0.114, "dopants": {"Mg": {"effective_coordination_number": 4.38, "oxygen_bond_angstrom": 2.036, "share_of_its_oxygens_on_Si": 0.52, "share_of_its_oxygens_on_Hf": 0.48}, "Sc": {"effective_coordination_number": 4.69, "oxygen_bond_angstrom": 2.06, "share_of_its_oxygens_on_Si": 0.64, "share_of_its_oxygens_on_Hf": 0.27}}, "Si_O_Si_bridges": 36, "oxygens_on_one_Si": 24, "O_O_bonds": 0}, "structure_from_the_learned_potentials": {"cell_angstrom": [10.5, 10.5, 29.0], "elements": "Si O Si O O O O O O Si O O O O Si Si O Si O Si O O O O Si O Si Si O O Si O O Si Si Si O O O Si O Si O O O Si Si Si Si O O O O O O O O O O O Si Si O O Si O O Si O O O O Hf O O O O O O O O O O O Hf Hf Hf O Hf O O O O O Hf Hf O O Hf O Hf O O O Hf O O O O Hf Hf O O Hf O O O O Hf Hf O O Hf Hf O O Hf O O Hf O O O Hf Hf O O O Hf O Hf O Hf O O O Mg O Mg O O Sc Sc O Sc O Mg O Mg O Sc Sc O O O Mg O O Sc Mg O", "tags": "111010101100101011100001100001100000100110101101111001101110001000011100111121222112111212221112212122221211222122212111211211122111122112212222111111111111111111111111111", "positions_angstrom": [[6.002, 7.573, 16.372], [0.731, 4.985, 16.471], [3.157, 2.826, 11.237], [9.895, 1.526, 6.128], [0.147, 4.298, 14.055], [2.95, 8.216, 5.406], [7.136, 8.688, 16.657], [3.954, 6.67, 8.831], [10.196, 1.015, 10.12], [10.269, 10.371, 13.451], [7.539, 0.433, 5.36], [5.524, 9.154, 5.331], [1.413, 7.163, 11.776], [8.316, 4.594, 7.772], [6.523, 9.362, 10.99], [4.426, 3.384, 8.654], [5.619, 1.652, 14.154], [7.282, 4.149, 8.978], [1.976, 2.104, 10.457], [0.412, 2.685, 6.671], [1.203, 8.597, 7.317], [1.874, 0.763, 8.295], [1.94, 2.366, 6.255], [7.366, 5.369, 10.135], [8.374, 5.188, 11.374], [10.326, 4.081, 6.106], [7.068, 9.426, 5.801], [8.041, 10.284, 8.401], [0.317, 2.795, 8.3], [5.537, 8.576, 9.968], [4.979, 0.752, 12.93], [9.375, 7.399, 7.352], [2.1, 6.208, 6.9], [9.219, 7.242, 5.734], [4.06, 9.236, 6.061], [2.875, 1.327, 7.106], [1.756, 6.473, 14.678], [3.12, 4.274, 8.326], [8.546, 5.795, 5.409], [0.404, 5.591, 15.032], [5.986, 0.231, 11.765], [1.636, 7.568, 6.128], [6.843, 8.297, 12.195], [5.764, 4.244, 8.301], [7.642, 2.866, 9.815], [9.59, 0.583, 16.482], [8.265, 1.59, 6.237], [4.167, 8.297, 9.12], [0.532, 6.764, 10.471], [4.369, 3.24, 10.269], [7.662, 10.02, 9.978], [0.289, 7.352, 5.201], [3.415, 0.221, 6.062], [9.786, 5.903, 11.045], [3.969, 1.933, 12.34], [9.588, 9.929, 8.065], [8.676, 3.755, 12.103], [2.369, 3.879, 12.215], [3.992, 10.048, 13.336], [7.849, 1.303, 7.815], [10.303, 8.498, 8.115], [2.657, 5.803, 8.375], [1.456, 5.886, 9.471], [7.112, 9.356, 7.433], [8.732, 4.411, 6.228], [4.313, 8.902, 7.612], [8.168, 8.371, 5.2], [0.886, 1.614, 9.303], [3.025, 8.921, 10.081], [10.485, 8.047, 9.66], [4.19, 2.051, 7.751], [7.878, 3.098, 5.735], [4.16, 9.997, 17.688], [7.774, 3.144, 20.073], [0.85, 5.872, 20.076], [2.143, 9.404, 16.555], [0.776, 4.273, 23.799], [8.039, 1.097, 16.68], [4.277, 4.274, 23.799], [0.777, 9.523, 23.8], [9.529, 1.864, 21.79], [4.322, 0.927, 20.213], [4.342, 6.234, 20.025], [7.777, 9.522, 23.799], [7.45, 9.959, 18.216], [4.337, 4.624, 17.956], [6.134, 7.245, 19.645], [4.278, 9.522, 23.799], [2.466, 7.183, 19.593], [6.028, 9.839, 21.98], [6.026, 1.866, 21.79], [9.528, 9.839, 21.979], [2.926, 9.023, 19.051], [5.878, 0.902, 17.957], [0.498, 4.54, 18.38], [2.527, 8.372, 23.37], [4.274, 7.082, 23.737], [2.893, 6.266, 17.839], [9.528, 3.122, 23.372], [4.435, 5.026, 13.501], [4.278, 5.707, 22.269], [7.78, 4.273, 23.8], [7.78, 7.08, 23.74], [4.279, 1.832, 23.747], [9.486, 7.147, 19.673], [2.527, 4.591, 21.981], [4.076, 0.807, 16.129], [6.22, 3.544, 17.945], [9.528, 4.586, 21.977], [6.028, 3.122, 23.373], [9.528, 8.371, 23.371], [0.465, 1.307, 16.991], [0.778, 7.08, 23.744], [4.279, 0.46, 22.274], [2.522, 7.118, 21.786], [5.624, 9.017, 18.846], [0.778, 1.832, 23.745], [0.653, 0.577, 20.04], [6.163, 2.236, 16.145], [1.105, 10.021, 18.299], [2.529, 1.87, 21.792], [2.465, 3.624, 18.076], [9.493, 2.073, 19.735], [2.528, 3.124, 23.374], [4.366, 3.456, 19.665], [2.67, 0.962, 18.238], [2.67, 2.254, 19.771], [6.029, 4.59, 21.982], [6.028, 7.115, 21.788], [6.039, 2.15, 19.672], [7.64, 5.929, 20.128], [0.778, 3.142, 19.951], [7.807, 0.64, 19.94], [7.779, 0.457, 22.272], [0.777, 5.709, 22.27], [9.548, 9.938, 17.715], [4.515, 8.279, 16.396], [7.778, 1.83, 23.742], [0.779, 0.459, 22.273], [9.398, 5.852, 18.243], [7.78, 5.706, 22.27], [9.531, 7.115, 21.788], [6.028, 8.372, 23.37], [2.529, 9.843, 21.983], [5.91, 6.401, 17.628], [10.016, 1.366, 12.873], [4.017, 3.171, 14.048], [6.379, 7.036, 14.87], [8.838, 1.978, 11.064], [0.595, 8.207, 19.121], [7.696, 5.91, 12.74], [2.56, 2.201, 16.518], [2.64, 5.848, 12.904], [2.277, 2.108, 14.585], [8.271, 7.756, 13.682], [7.366, 3.515, 15.29], [7.894, 4.507, 18.587], [9.459, 6.347, 14.786], [0.933, 2.709, 13.245], [9.845, 10.43, 15.056], [5.578, 6.562, 13.059], [8.548, 4.42, 14.054], [3.858, 7.401, 12.621], [9.465, 3.294, 18.149], [4.342, 3.502, 16.2], [2.662, 7.484, 16.221], [1.343, 9.927, 13.34], [7.956, 8.388, 19.46], [2.65, 8.884, 12.005], [2.678, 10.5, 14.749], [9.341, 9.148, 12.944]]}, "structure_after_r2SCAN": {"cell_angstrom": [10.5, 10.5, 29.0], "elements": "Si O Si O O O O O O Si O O O O Si Si O Si O Si O O O O Si O Si Si O O Si O O Si Si Si O O O Si O Si O O O Si Si Si Si O O O O O O O O O O O Si Si O O Si O O Si O O O O Hf O O O O O O O O O O O Hf Hf Hf O Hf O O O O O Hf Hf O O Hf O Hf O O O Hf O O O O Hf Hf O O Hf O O O O Hf Hf O O Hf Hf O O Hf O O Hf O O O Hf Hf O O O Hf O Hf O Hf O O O Mg O Mg O O Sc Sc O Sc O Mg O Mg O Sc Sc O O O Mg O O Sc Mg O", "tags": "111010101100101011100001100001100000100110101101111001101110001000011100111121222112111212221112212122221211222122212111211211122111122112212222111111111111111111111111111", "positions_angstrom": [[6.057, 7.652, 16.157], [0.829, 4.966, 16.237], [3.155, 2.794, 11.177], [9.895, 1.526, 6.128], [0.214, 4.413, 13.826], [2.95, 8.216, 5.406], [7.204, 8.762, 16.428], [3.954, 6.67, 8.831], [10.174, 0.997, 10.097], [10.286, 10.413, 13.287], [7.539, 0.433, 5.36], [5.524, 9.154, 5.331], [1.42, 7.207, 11.745], [8.316, 4.594, 7.772], [6.527, 9.364, 10.932], [4.426, 3.384, 8.654], [5.68, 1.677, 14.013], [7.273, 4.157, 8.954], [1.933, 2.096, 10.457], [0.412, 2.685, 6.671], [1.203, 8.597, 7.317], [1.874, 0.763, 8.295], [1.94, 2.366, 6.255], [7.353, 5.394, 10.096], [8.401, 5.205, 11.292], [10.326, 4.081, 6.106], [7.068, 9.426, 5.801], [8.041, 10.284, 8.401], [0.317, 2.795, 8.3], [5.526, 8.562, 9.954], [4.996, 0.742, 12.838], [9.375, 7.399, 7.352], [2.1, 6.208, 6.9], [9.219, 7.242, 5.734], [4.06, 9.236, 6.061], [2.875, 1.327, 7.106], [1.837, 6.544, 14.515], [3.12, 4.274, 8.326], [8.546, 5.795, 5.409], [0.484, 5.666, 14.84], [6.0, 0.241, 11.678], [1.636, 7.568, 6.128], [6.875, 8.321, 12.136], [5.764, 4.244, 8.301], [7.6, 2.877, 9.806], [9.649, 0.638, 16.283], [8.265, 1.59, 6.237], [4.168, 8.29, 9.092], [0.548, 6.784, 10.447], [4.391, 3.211, 10.256], [7.682, 10.002, 9.963], [0.289, 7.352, 5.201], [3.415, 0.221, 6.062], [9.817, 5.895, 10.988], [3.943, 1.882, 12.275], [9.588, 9.929, 8.065], [8.691, 3.778, 12.033], [2.439, 3.9, 12.136], [4.039, 10.027, 13.268], [7.849, 1.303, 7.815], [10.303, 8.498, 8.115], [2.657, 5.803, 8.375], [1.477, 5.885, 9.482], [7.112, 9.356, 7.433], [8.732, 4.411, 6.228], [4.313, 8.902, 7.612], [8.168, 8.371, 5.2], [0.864, 1.597, 9.28], [3.008, 8.942, 10.005], [10.49, 8.065, 9.658], [4.19, 2.051, 7.751], [7.878, 3.098, 5.735], [4.231, 10.078, 17.486], [7.861, 3.201, 19.821], [0.922, 5.93, 19.824], [2.182, 9.464, 16.349], [0.851, 4.339, 23.535], [8.104, 1.154, 16.474], [4.352, 4.339, 23.535], [0.852, 9.588, 23.536], [9.604, 1.93, 21.526], [4.398, 0.988, 19.954], [4.416, 6.284, 19.774], [7.852, 9.587, 23.535], [7.515, 10.025, 17.987], [4.393, 4.692, 17.746], [6.216, 7.309, 19.391], [4.353, 9.587, 23.535], [2.538, 7.248, 19.336], [6.103, 9.905, 21.716], [6.101, 1.932, 21.526], [9.603, 9.904, 21.715], [2.998, 9.088, 18.833], [5.943, 0.975, 17.723], [0.561, 4.596, 18.143], [2.601, 8.437, 23.106], [4.349, 7.147, 23.473], [2.961, 6.342, 17.596], [9.603, 3.188, 23.108], [4.516, 5.059, 13.348], [4.353, 5.772, 22.005], [7.854, 4.338, 23.536], [7.855, 7.146, 23.476], [4.354, 1.898, 23.482], [9.562, 7.208, 19.406], [2.602, 4.657, 21.717], [4.088, 0.871, 15.932], [6.268, 3.632, 17.748], [9.603, 4.652, 21.713], [6.103, 3.187, 23.109], [9.603, 8.437, 23.106], [0.511, 1.376, 16.802], [0.852, 7.146, 23.479], [4.354, 0.525, 22.01], [2.597, 7.183, 21.522], [5.704, 9.091, 18.638], [0.853, 1.897, 23.481], [0.73, 0.63, 19.814], [6.218, 2.3, 15.94], [1.172, 10.074, 18.062], [2.604, 1.935, 21.527], [2.534, 3.703, 17.88], [9.568, 2.119, 19.464], [2.602, 3.189, 23.11], [4.431, 3.519, 19.456], [2.721, 1.027, 18.016], [2.734, 2.322, 19.527], [6.104, 4.655, 21.717], [6.103, 7.18, 21.524], [6.11, 2.236, 19.425], [7.724, 5.988, 19.87], [0.826, 3.197, 19.71], [7.871, 0.697, 19.711], [7.854, 0.522, 22.008], [0.852, 5.774, 22.006], [9.606, 10.007, 17.528], [4.582, 8.368, 16.202], [7.852, 1.896, 23.478], [0.854, 0.525, 22.009], [9.479, 5.925, 17.976], [7.855, 5.772, 22.006], [9.606, 7.18, 21.524], [6.102, 8.438, 23.105], [2.604, 9.909, 21.718], [5.978, 6.486, 17.408], [9.982, 1.429, 12.802], [4.046, 3.228, 13.878], [6.424, 7.073, 14.688], [8.832, 2.002, 11.007], [0.675, 8.252, 18.857], [7.762, 5.954, 12.654], [2.608, 2.284, 16.311], [2.715, 5.873, 12.747], [2.274, 2.172, 14.416], [8.316, 7.816, 13.569], [7.434, 3.581, 15.165], [7.971, 4.568, 18.317], [9.539, 6.434, 14.67], [0.929, 2.761, 13.07], [9.919, 10.392, 14.91], [5.648, 6.585, 12.854], [8.621, 4.5, 13.934], [3.923, 7.412, 12.435], [9.526, 3.36, 17.898], [4.388, 3.566, 15.998], [2.741, 7.573, 15.99], [1.365, 10.016, 13.152], [8.032, 8.439, 19.205], [2.679, 8.9, 11.903], [2.67, 10.579, 14.572], [9.365, 9.193, 12.771]]}, "run_times": ["melt and quench of 2 cells with the learned potential PET-MAD, 64 runs (171 atoms): 2,186 to 6,576 s each on 4 vCPUs (AMD EPYC, Intel Xeon).", "r²SCAN relaxation, 127 runs (171 atoms): 106 to 808 s each on 16 vCPUs (AMD EPYC, Intel Xeon).", "HSE06 single point, 4 runs (171 atoms): 643 to 748 s each on 16 vCPUs (AMD EPYC)."]}